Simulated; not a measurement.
{"formula": "Mn2Pd7Au2", "space_group": "Imm2", "property": "electric field gradients and quadrupole couplings", "method": {"name": "r²SCAN", "program": "our DFT code", "known_error": "These runs use our DFT code's usual PAW data, as the ground state did."}, "notes": ["The gradients are for atoms at rest. Vzz is the tensor's principal value of largest size. A coupling is the size of eQVzz/h, for the isotope's tabulated quadrupole moment Q (Stone, IAEA, INDC(NDS)-0833, 2021). A site's number counts its element's sites in the structure's order.", "Spin–orbit coupling is left out, which can move the gradients at and beside Au. In our tests it moved some heavy elements' by next to nothing, and Bi's in Bi₂Se₃ by over half.", "The gradients are those of the magnetic state, whose order, uneven filling of the orbitals or slight distortion can give a site a gradient or an asymmetry that the structure's symmetry forbids. Where it makes a site's atoms differ, the largest is given. An NQR line leaves out the hyperfine field of that order, which would split it.", "The remaining notes are on the crystal's structure and ground state.", "r²SCAN can give a metal moments that are too large, or that the real one lacks, and can choose the wrong order."], "caution": "Some of these results are doubtful; see the notes after them.", "structure": {"cell": {"a": 4.179, "b": 12.03, "c": 6.929}, "sites": [["Mn", "4d", 0, 0.1984, 0], ["Pd", "2a", 0, 0, 0.193], ["Pd", "4d", 0, 0.1534, 0.4943], ["Pd", "4d", 0, 0.3419, 0.7125], ["Pd", "4d", 0, 0.3441, 0.2812], ["Au", "2a", 0, 0, 0.8006], ["Au", "2b", 0, 0.5, 0.9905]], "relaxed_in": "r²SCAN", "starting_structure": "a calculated one from the Alexandria database"}, "values": {"sites": {"Mn": {"Vzz_1e21_V_per_m2": -1.27, "asymmetry": 0.31, "isotope": "55Mn", "quadrupole_coupling_size_MHz": 10.2, "highest_NQR_line_MHz": 2.99}, "Pd1": {"Vzz_1e21_V_per_m2": -2.3, "asymmetry": 0.54, "isotope": "105Pd", "quadrupole_coupling_size_MHz": 36.7, "highest_NQR_line_MHz": 10.5}, "Pd2": {"Vzz_1e21_V_per_m2": -0.91, "asymmetry": 0.06, "isotope": "105Pd", "quadrupole_coupling_size_MHz": 14.6, "highest_NQR_line_MHz": 4.37}, "Pd3": {"Vzz_1e21_V_per_m2": -3.3, "asymmetry": 0.74, "isotope": "105Pd", "quadrupole_coupling_size_MHz": 52.7, "highest_NQR_line_MHz": 14.6}, "Pd4": {"Vzz_1e21_V_per_m2": -3.18, "asymmetry": 0.84, "isotope": "105Pd", "quadrupole_coupling_size_MHz": 50.8, "highest_NQR_line_MHz": 13.8}, "Au1": {"Vzz_1e21_V_per_m2": 1.62, "asymmetry": 0.27, "Vzz_axis": "along a", "isotope": "197Au", "quadrupole_coupling_size_MHz": 21.5, "highest_NQR_line_MHz": 10.9}, "Au2": {"Vzz_1e21_V_per_m2": -2.48, "asymmetry": 0.45, "Vzz_axis": "along b", "isotope": "197Au", "quadrupole_coupling_size_MHz": 32.9, "highest_NQR_line_MHz": 17.0}}}, "ground_state": {"method": "r²SCAN", "program": "our DFT code", "energy_above_hull_meV_per_atom": 87, "magnetic_order": "antiferromagnetic"}, "notes_on_the_results": {"notes": ["By Löwdin's projections in our DFT code, Au1's d orbitals hold 9.74 electrons, and dxy + dx²−y² − (dxz + dyz)/2 − dz² is −0.04, with z along the axis of Vzz; Au2's d orbitals hold 9.72 electrons, and dxy + dx²−y² − (dxz + dyz)/2 − dz² is +0.01, with z along the axis of Vzz. These counts move charge from anions to cations, so they compare only between sites with like neighbours, and to about 0.03 electron. A positive imbalance makes Vzz more positive, but uneven p orbitals, which aren't counted, often outweigh it.", "The gradient at Pd1, Pd2, Pd3 and Pd4 is what is left of large parts that cancel. In our repeats of gradients over 0.3 × 10²¹ V/m² that passed our other checks, our DFT code's and VASP's sizes differed by over a quarter at 3 of 36 sites of Pd.", "The gradient at Au1 and Au2 is less sure than the known error says. Those of linear gold(I) were 11 to 38% too small, and those of square-planar gold(III) up to 1.9 mm/s off, most of all where the measured one is near zero.", "At Mn, Pd1, Pd2, Pd3 and Pd4, a coarser mesh of k-points may change the gradient by up to a quarter, or by 0.04 × 10²¹ V/m² where it is small.", "Where the asymmetry is near 1, Vzz's sign and axis say little."]}, "run_times": {"this_property": ["Our DFT code, r²SCAN single point with electric field gradients (11 atoms, 1,080 k-points, spin-polarised): 5.0 min on 16 vCPUs (Intel Xeon).", "Our DFT code, r²SCAN single point with electric field gradients on a coarser k-mesh as a check (11 atoms, 480 k-points, spin-polarised): 8.8 min on 4 vCPUs (Intel Xeon).", "Our DFT code, r²SCAN single point (11 atoms, 480 k-points, spin-polarised): 1.9 min on 16 vCPUs (Intel Xeon).", "Together these used 2.4 vCPU-hours."]}}